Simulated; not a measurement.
{"formula": "PbLa3VO8", "space_group": "Cmcm", "property": "Seebeck coefficient against doping and temperature", "of": {"carriers": "holes"}, "method": {"name": "Boltzmann equation at a constant relaxation time, on r²SCAN's bands with spin–orbit coupling", "program": "The DFT code and BoltzTraP2 26.3.1", "known_error": "In our only tests with gaps over 1 eV in r²SCAN, on three oxides and TiCoSb, whose gaps reach 2.2 eV, it fell short of all 14 measured coefficients, typically by a third. Our checks add no k-points between the lines that a note describes, so a value can occasionally be off by several times what they show, above all where many bands cross near an edge, as in a supercell."}, "notes": ["Each mass is that of one parabolic band with as many holes and the same conductivity or Seebeck coefficient.", "The values without an axis are for grains of all orientations side by side.", "While one sign of carrier conducts, the coefficient depends on how the relaxation time changes with energy, and not on its length. The second set of values has scattering in proportion to the density of states, which in doped crystals missed measurements by more, nearly always falling short, and sometimes had the wrong sign.", "Doping only moves the Fermi level in the static crystal's bands, which is crude at 10²¹ per cm³. Phonon drag and polarons are left out, and whether the crystal can be so doped or so heated isn't calculated.", "The remaining notes are on the crystal's structure and ground state.", "In our tests on thirteen oxides of pentavalent V, the gap in r²SCAN was from 13% narrower than the measured one to 30% wider, and more often wider."], "caution": "Some of these results are doubtful; see the notes after them.", "structure": {"cell": {"a": 5.879, "b": 17.956, "c": 7.913}, "sites": [["Pb", "4c", 0, 0.2103, 0.25], ["La", "4c", 0, 0.0067, 0.25], ["La", "8f", 0, 0.3954, 0.5115], ["V", "4c", 0, 0.8133, 0.25], ["O", "8e", 0.2577, 0, 0], ["O", "8f", 0, 0.2404, 0.5742], ["O", "8g", 0.234, 0.8727, 0.25], ["O", "8g", 0.2479, 0.118, 0.25]], "relaxed_in": "r²SCAN", "starting_structure": "a measured one from the Crystallography Open Database"}, "values": {"net_doping_per_cm3": [1e+18, 1e+19, 1e+20, 1e+21], "seebeck_coefficient_microvolt_per_K": {"300 K": [728, 529, 331, 134], "600 K": [775, 577, 378, 177], "900 K": [798, 599, 400, 199]}, "seebeck_coefficient_with_scattering_by_density_of_states_microvolt_per_K": {"300 K": [733, 535, 337, 140], "600 K": [777, 578, 379, 177], "900 K": [794, 595, 396, 193]}, "seebeck_coefficient_by_axis_microvolt_per_K": {"a": {"300 K": [730, 532, 333, 132], "600 K": [774, 575, 376, 174], "900 K": [794, 596, 397, 195]}, "b": {"300 K": [701, 503, 304, 113], "600 K": [756, 558, 360, 162], "900 K": [785, 586, 388, 188]}, "c": {"300 K": [743, 544, 346, 154], "600 K": [793, 595, 396, 195], "900 K": [815, 616, 417, 216]}}, "conductivity_over_relaxation_time_1e18_per_ohm_m_s": {"300 K": [0.0063, 0.063, 0.62, 5.9], "600 K": [0.0055, 0.055, 0.55, 5.3], "900 K": [0.0048, 0.048, 0.47, 4.5]}, "conductivity_over_relaxation_time_by_axis_1e18_per_ohm_m_s": {"a": {"300 K": [0.013, 0.13, 1.2, 12], "600 K": [0.011, 0.11, 1.1, 10], "900 K": [0.0094, 0.094, 0.93, 8.8]}, "b": {"300 K": [0.003, 0.03, 0.29, 2.4], "600 K": [0.0022, 0.022, 0.22, 1.9], "900 K": [0.0018, 0.018, 0.17, 1.6]}, "c": {"300 K": [0.0033, 0.033, 0.33, 3.3], "600 K": [0.0034, 0.034, 0.34, 3.4], "900 K": [0.0032, 0.032, 0.32, 3.1]}}, "fermi_level_below_the_valence_band_top_eV": {"300 K": [-0.17, -0.11, -0.05, 0.03], "600 K": [-0.37, -0.25, -0.13, 0.0], "900 K": [-0.59, -0.41, -0.23, -0.04]}, "conductivity_mass_in_electron_masses": {"300 K": [4.5, 4.5, 4.5, 4.8], "600 K": [5.1, 5.1, 5.1, 5.4], "900 K": [5.9, 5.9, 5.9, 6.3]}, "seebeck_mass_in_electron_masses": {"300 K": [6.1, 6.1, 6.0, 5.2], "600 K": [4.4, 4.4, 4.4, 3.9], "900 K": [3.5, 3.5, 3.5, 3.2]}, "highest_power_factor_over_relaxation_time_1e10_W_per_m_K2_s": {"300 K": 11, "600 K": 17, "900 K": 18}, "doping_at_that_power_factor_per_cm3": {"300 K": 6e+20, "600 K": 9e+20, "900 K": 1e+21}, "seebeck_coefficient_at_that_power_factor_microvolt_per_K": {"300 K": 176, "600 K": 188, "900 K": 199}, "gap_of_these_bands_eV": 2.99}, "ground_state": {"method": "r²SCAN", "program": "dft", "energy_above_hull_meV_per_atom": 0, "magnetic_order": "none"}, "notes_on_the_results": {"notes": ["The bands have a gap of 2.99 eV, against a gap of 2.98 eV without spin–orbit coupling. r²SCAN puts empty f bands too low and filled ones too high, so these results would be unreliable if the narrow f bands of La lay near a band edge, which this calculation doesn't tell.", "Within 0.3 eV of their top, the valence bands have maxima at a point near k = (0.44, 0, 0.23) (one valley), at the zone-boundary point k = (0.5, 0.5, 0.5) (one valley, 0.03 eV lower) and at Γ (one valley, 0.22 eV lower). Here k is in the reciprocal axes of the conventional cell. Valleys with a barrier of under 15 meV between them count as one. Where two bands cross, the interpolation can make the crossing look like a valley.", "The sums count the calculated bands' states within 1.2 eV of the band edges, with BoltzTraP2's limit on the Fermi function's argument (fd._FD_XMAX) set to 60. For the second set, our script finds the mean squared velocity at each energy in bins of 0.005 meV, on up to eight randomly shifted k-meshes.", "BoltzTraP2 interpolated the bands from 285 k-points that symmetry leaves distinct, and misses further points near the edges by about 2 meV. The crystal's lattice planes lie up to 9.0 Å apart, so each k-point near a band edge was put on a line of 16 across the zone, at right angles to those planes. As a check, the sums were repeated with lines of half as many, and with a Fourier series that is smoother from one line to the next, each time with other random shifts. That changes the given tables of Seebeck coefficients and conductivities by 2% or less, with a coefficient's size taken as at least 86 μV/K and at most 500.", "The highest power factor is sought among the dopings of 10¹⁷ to 10²¹ per cm³ that give the coefficient the carriers' own sign, and leave the Fermi level within 0.5 eV of the gap. At 900 K it is still rising at one of those limits."]}, "run_times": {"this_property": ["r²SCAN+SOC single point with band energies, 2 runs (26 atoms, 24 k-points): 56 s (bands at 28 k-points) and 3.0 min (bands at 111 k-points) on 16 vCPUs (Intel Xeon).", "r²SCAN+SOC single point with band energies, 2 runs (26 atoms, 24 k-points, bands at 96 k-points): 2.1 to 5.5 min each on 16 vCPUs (Intel Xeon).", "BoltzTraP2, band interpolation and Boltzmann transport, 3 runs (26 atoms, 21 bands): from 18 s (148 irreducible k-points) to 20 s (285 irreducible k-points) on 4 vCPUs (Intel Xeon), summing to 57 s.", "BoltzTraP2, band interpolation and search for valleys (26 atoms, 21 bands, 99 irreducible k-points): 2 s on 4 vCPUs (Intel Xeon).", "Together these used 3.2 vCPU-hours."]}}